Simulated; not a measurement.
{"material": "amorphous Hf₄₆Al₃₀Si₂₄ oxide", "family": "amorphous high-κ oxides", "design": {"base": "Hf", "second": "Al", "second_percent": 30, "third": "Si", "third_percent": 24, "fourth": null, "fourth_percent": 0, "nitrogen": 0}, "nominal_atomic_percent": {"Al": 10.53, "Hf": 16.14, "O": 64.91, "Si": 8.42}, "method": "One cell of this glass, which learned potentials quenched from the melt and DFT then relaxed. One cell's values scatter about the glass's. Springs kept the hot anions from pairing. So fast a quench leaves more disorder than a real glass has, and the composition may really crystallise or unmix. VASP then calculated the cells in r²SCAN+rVV10 at one k-point, without spin. A cell counts as relaxed if no force is over 0.15 eV/Å. A learned potential proposes how the ions follow a strain or a field, and directions in which it slides are pinned. That can leave one cell's modulus a fifth too high. The moduli are Voigt's averages, an upper bound. Neighbours are counted within 1.32 times the cation's usual distance to its three nearest anions, and their means are over the cations. The mean bond length averages each kind of bond's median. The formation energy is from the elements' crystals and molecules, whose runs had their own cutoff and k-meshes, with no correction. The electrons' responses are plain r²SCAN's. The spectrum is of independent electrons on a finer mesh, with the empty bands raised by HSE06's shift. Tauc's line is fitted where α is 30,000 to 200,000 per cm, and no gap is given where it ends well below the cells' lowest transitions. The index is at 633 nm, from ε∞ in a finite field, with that spectrum's dispersion.", "check_against_measurements": {"summary": "Against measurements on dense films and bulk glasses of oxides and oxynitrides, this method's mean error, and its root-mean-square error in a change, were: density 1% low and 5% (45 cases); Young's modulus 18% low and 21% (29 cases); index 1% high and 3% (34 cases); dielectric constant κ 3% low and 37% (76 cases); Tauc gap 13% low and 23% (31 cases, and 1 with no value). Over amorphous materials of all sorts, they were 1% high and 2% for 50 bond lengths, and 1% high and 13% for 53 coordination numbers. No formation energy or thermal conductivity was compared.", "properties": {"density": {"bar": "met", "least_change_taken_as_resolved": "12%"}, "Young's modulus": {"bar": "missed, with an error in a change of 21% (23% among films), against a bar of 11% and 64% for predicting no change", "least_change_taken_as_resolved": "26%"}, "refractive index": {"bar": "missed, with an error in a change of 4.1% among films, against a bar of 3.5% and 19% for predicting no change", "least_change_taken_as_resolved": "7%"}, "dielectric constant κ": {"bar": "missed, with an error in a change of 37% (45% among films), against a bar of 15% and 90% for predicting no change", "least_change_taken_as_resolved": "57%"}, "Tauc gap": {"bar": "missed, with an error in a change of 23%, against a bar of 9% and 39% for predicting no change", "least_change_taken_as_resolved": "26%"}, "mean bond length": {"bar": "missed, with an error in a change of 2.7% among films, against a bar of 2% and 22% for predicting no change", "least_change_taken_as_resolved": "4%"}, "mean coordination number": {"bar": "missed, with an error in a change of 13% (15% among films), against a bar of 10% and 69% for predicting no change", "least_change_taken_as_resolved": "17%"}}}, "atoms_in_the_cell": {"Al": 10, "Hf": 16, "O": 63, "Si": 8}, "density_g_per_cm3": 6.078, "youngs_modulus_gpa": 112.162, "mean_coordination": 5.265, "mean_bond_length_angstrom": 1.946, "formation_energy_ev_per_atom": -3.366, "bulk_modulus_gpa": 101.037, "shear_modulus_gpa": 42.648, "failures": [], "structure_from_the_learned_potential": {"cubic_cell_side_angstrom": 10.618, "positions_angstrom": {"Al": [[0.624, 9.863, 6.095], [0.586, 1.354, 0.42], [8.827, 2.092, 2.394], [5.274, 9.667, 8.932], [3.649, 1.259, 7.133], [7.973, 9.712, 2.58], [9.631, 1.739, 5.264], [9.28, 6.176, 8.76], [5.07, 8.703, 1.231], [8.546, 3.871, 7.216]], "Hf": [[8.917, 0.372, 8.719], [2.735, 8.28, 3.216], [3.466, 0.627, 0.982], [3.71, 8.431, 6.626], [9.705, 7.498, 3.726], [3.697, 3.572, 10.336], [1.834, 5.263, 5.145], [4.837, 6.18, 4.401], [0.739, 2.984, 8.174], [5.483, 4.025, 6.73], [7.829, 8.472, 10.573], [0.389, 8.689, 0.78], [1.492, 3.359, 2.317], [7.702, 3.394, 9.868], [5.683, 6.352, 9.155], [7.887, 4.526, 3.906]], "O": [[4.272, 10.252, 7.558], [8.548, 5.778, 7.096], [5.854, 3.583, 0.339], [8.391, 0.463, 5.74], [3.048, 6.488, 6.548], [6.675, 9.456, 1.483], [7.783, 8.925, 4.11], [5.014, 1.571, 1.898], [7.368, 3.818, 5.817], [4.528, 7.119, 2.198], [10.382, 7.303, 8.063], [0.609, 0.881, 5.151], [7.198, 2.942, 2.676], [10.381, 1.689, 9.535], [1.726, 8.796, 7.096], [10.195, 10.364, 7.463], [9.962, 8.952, 5.258], [2.295, 1.336, 2.957], [2.222, 6.757, 8.822], [7.593, 1.779, 0.6], [2.867, 6.298, 3.761], [4.982, 7.978, 8.185], [4.363, 8.198, 4.784], [8.015, 2.197, 8.286], [9.029, 8.45, 1.804], [8.155, 6.457, 4.757], [6.161, 5.233, 3.383], [3.169, 4.55, 1.62], [0.292, 6.35, 4.744], [9.946, 2.88, 6.628], [4.975, 2.331, 7.332], [7.713, 6.918, 9.227], [7.749, 8.408, 6.577], [7.071, 9.858, 9.145], [2.128, 2.34, 0.572], [1.468, 3.609, 4.229], [4.22, 4.951, 8.187], [4.422, 9.749, 10.479], [3.313, 1.247, 5.425], [1.489, 4.645, 7.056], [1.254, 8.884, 9.661], [8.835, 0.483, 2.898], [6.04, 6.309, 6.251], [2.082, 1.715, 7.787], [9.428, 9.758, 10.299], [4.145, 1.711, 9.982], [4.241, 5.774, 10.497], [9.83, 6.705, 0.064], [9.267, 2.915, 3.981], [6.672, 4.543, 8.507], [2.277, 7.29, 1.219], [4.174, 4.508, 5.291], [2.119, 4.218, 9.242], [10.42, 2.295, 1.655], [1.336, 10.485, 0.939], [9.084, 5.819, 2.619], [0.728, 8.364, 2.824], [0.561, 4.896, 1.484], [8.646, 4.38, 0.66], [9.455, 4.345, 8.794], [5.937, 7.636, 0.062], [3.854, 9.606, 2.259], [2.126, 9.693, 4.719]], "Si": [[6.275, 2.409, 1.43], [3.471, 6.176, 1.27], [2.625, 5.425, 8.002], [8.407, 9.49, 5.505], [1.167, 7.927, 8.423], [9.73, 5.451, 1.15], [2.162, 0.765, 4.46], [7.614, 6.795, 6.241]]}}, "structure_relaxed_by_dft": {"cubic_cell_side_angstrom": 10.599, "positions_angstrom": {"Al": [[0.631, 9.848, 6.082], [0.58, 1.352, 0.409], [8.792, 2.087, 2.369], [5.26, 9.645, 8.905], [3.634, 1.256, 7.125], [7.941, 9.701, 2.589], [9.608, 1.748, 5.244], [9.27, 6.166, 8.753], [5.055, 8.68, 1.222], [8.526, 3.859, 7.215]], "Hf": [[8.895, 0.358, 8.696], [2.732, 8.266, 3.219], [3.448, 0.61, 0.961], [3.706, 8.417, 6.608], [9.688, 7.503, 3.72], [3.7, 3.56, 10.313], [1.839, 5.248, 5.13], [4.841, 6.171, 4.385], [0.726, 2.988, 8.163], [5.485, 4.007, 6.708], [7.812, 8.444, 10.567], [0.392, 8.675, 0.78], [1.493, 3.338, 2.306], [7.692, 3.378, 9.853], [5.674, 6.335, 9.13], [7.89, 4.527, 3.892]], "O": [[4.264, 10.231, 7.535], [8.542, 5.755, 7.099], [5.838, 3.574, 0.339], [8.375, 0.476, 5.755], [3.056, 6.472, 6.528], [6.654, 9.438, 1.482], [7.751, 8.918, 4.12], [4.974, 1.576, 1.896], [7.363, 3.817, 5.805], [4.513, 7.109, 2.187], [10.356, 7.303, 8.05], [0.594, 0.882, 5.134], [7.159, 2.937, 2.702], [10.345, 1.686, 9.515], [1.727, 8.775, 7.074], [10.194, 10.339, 7.458], [9.941, 8.942, 5.255], [2.282, 1.336, 2.938], [2.216, 6.747, 8.799], [7.593, 1.786, 0.641], [2.872, 6.283, 3.746], [4.971, 7.961, 8.172], [4.352, 8.184, 4.764], [8.01, 2.193, 8.266], [9.001, 8.439, 1.814], [8.159, 6.449, 4.762], [6.172, 5.252, 3.352], [3.17, 4.53, 1.626], [0.317, 6.362, 4.733], [9.93, 2.885, 6.608], [4.972, 2.316, 7.32], [7.698, 6.897, 9.212], [7.742, 8.391, 6.585], [7.051, 9.835, 9.129], [2.127, 2.332, 0.547], [1.458, 3.592, 4.217], [4.222, 4.936, 8.164], [4.408, 9.712, 10.449], [3.297, 1.256, 5.417], [1.492, 4.631, 7.035], [1.266, 8.883, 9.643], [8.816, 0.486, 2.916], [6.034, 6.297, 6.258], [2.068, 1.705, 7.78], [9.411, 9.732, 10.278], [4.15, 1.69, 9.946], [4.224, 5.756, 10.474], [9.807, 6.705, 0.067], [9.256, 2.922, 3.954], [6.673, 4.518, 8.485], [2.261, 7.276, 1.213], [4.178, 4.498, 5.274], [2.119, 4.215, 9.22], [10.394, 2.288, 1.642], [1.334, 10.473, 0.936], [9.094, 5.819, 2.622], [0.726, 8.363, 2.819], [0.571, 4.876, 1.456], [8.616, 4.377, 0.676], [9.453, 4.332, 8.801], [5.926, 7.607, 0.065], [3.838, 9.584, 2.242], [2.114, 9.68, 4.716]], "Si": [[6.245, 2.413, 1.45], [3.452, 6.156, 1.265], [2.626, 5.414, 7.981], [8.389, 9.482, 5.512], [1.164, 7.925, 8.405], [9.718, 5.441, 1.148], [2.146, 0.777, 4.447], [7.611, 6.778, 6.246]]}}, "run_times": ["melt and quench on the learned potential PET-MAD-S 1.6 (with VASP's single points, to correct its pressure), 6 runs (97 to 102 atoms): 6,337 to 9,106 s each on 4 vCPUs (AMD EPYC).", "r²SCAN+rVV10 relaxation in VASP, 6 runs (97 to 102 atoms): 347 to 2,304 s each on 16 vCPUs (AMD EPYC).", "r²SCAN response to a field in VASP, 4 runs (97 to 102 atoms): 776 to 2,082 s each on 16 vCPUs (AMD EPYC, Intel Xeon).", "r²SCAN+rVV10 force constants in VASP, 4 runs (97 to 102 atoms): 607 to 708 s each on 16 vCPUs (AMD EPYC).", "r²SCAN+rVV10 elastic constants in VASP, 6 runs (97 to 102 atoms): 902 to 1,260 s each on 16 vCPUs (AMD EPYC).", "HSE06 levels in VASP, 4 runs (97 to 102 atoms): 180 to 250 s each on 16 vCPUs (AMD EPYC).", "r²SCAN optical spectrum in VASP, 4 runs (97 to 102 atoms): 589 to 677 s each on 16 vCPUs (AMD EPYC, Intel Xeon).", "r²SCAN response to a field in VASP (again, by damped steps, as the Born charges had missed their sum rule) (100 atoms): 2,963 s on 16 vCPUs (AMD EPYC)."]}